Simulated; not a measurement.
{"formula": "Mn2CoSn", "space_group": "Imm2", "property": "vacancy", "of": {"defect": "Co vacancy", "charge": 0}, "method": {"name": "r²SCAN supercell, relaxed in a fixed cell", "program": "dft", "known_error": "In 25 pure metals the vacancy's energy was 0.3 eV from the measured one on average and up to 1.1 eV off; no alloy or metallic compound was checked, and of magnetic compounds only two oxides, whose O vacancies were 0.3 and 0.9 eV too high."}, "notes": ["It is in an antiferromagnetic supercell of 64 atoms that repeats every 10.8 Å.", "In the compound the chemical potential of Co is at most its element's, and wherever it is lower, the vacancy costs less by as much.", "The values leave out spin–orbit coupling.", "The remaining notes are on the crystal's structure and ground state.", "r²SCAN can give a metal moments that are too large, or that the real one lacks, and can choose the wrong order.", "r²SCAN's large moments on Mn made several metals' volumes over 5% too large in our tests."], "values": {"formation_energy_with_its_atom_put_in_its_element_eV": 0.54, "the_same_with_no_atom_moved_eV": 0.64, "element_as": "ferromagnetic fcc Co (space group Fm-3m, lower in r²SCAN than its usual form)", "change_of_net_moment_muB": null}, "structure": {"cell": {"a": 3.53, "b": 4.175, "c": 8.188}, "sites": [["Mn", "2a", 0, 0, 0], ["Mn", "2b", 0, 0.5, 0.2531], ["Co", "2a", 0, 0, 0.515], ["Sn", "2b", 0, 0.5, 0.7606]], "relaxed_in": "r²SCAN", "starting_structure": "a calculated one from the Materials Project"}, "ground_state": {"method": "r²SCAN", "program": "dft", "energy_above_hull_meV_per_atom": null, "magnetic_order": "antiferromagnetic"}, "notes_on_the_results": {"notes": ["Relaxing moves the nearest atoms: 8 Mn by 0.05 Å outwards on average; 4 Sn by 0.10 Å inwards on average.", "It has a net moment of 1.16 μB. A state with another net moment lies within 0.04 eV of this one, so its moment is unsure.", "A learned potential (PET-OMat) gave DFT its first guess. It also pushed the atoms around this vacancy to look for other minima, and the lowest that it reached in that way led DFT to the same energy as another starting structure. The potential also relaxed nearby atoms of other elements into the empty site. Only its lowest result was a further starting structure for DFT, with one Mn moved in from 2.6 Å away. That gave no clearly lower form. Also relaxed: the same site from a starting structure with another element's atom in the empty site, 0.04 eV higher (its largest move is Mn's 2.55 Å and its shortest new contact is Mn–Mn at 2.70 Å).", "The remaining notes are on the crystal's structure and ground state.", "The crystal's relaxation began in space group F-43m with 4 atoms in the primitive cell, and didn't keep that symmetry."]}, "run_times": {"this_property": ["The learned potential PET-OMat, relaxations of a supercell with a vacancy (63 atoms, 1 defect position): 65 s on 16 vCPUs (AMD EPYC).", "r²SCAN relaxation in a fixed cell, 5 runs (16 k-points, spin-polarised): from 2.0 min (64 atoms, 4 steps) to 9.7 min (63 atoms, 5 steps) on 16 vCPUs, summing to 23 min.", "r²SCAN single point, 5 runs (spin-polarised): from 22 s (8 atoms, 1,152 k-points) to 7.5 min (63 atoms, 144 k-points) on 16 vCPUs, summing to 18 min.", "r²SCAN single point, 2 runs (spin-polarised): 14 s (8 atoms, 128 k-points) and 4.4 min (63 atoms, 16 k-points) on 4 vCPUs.", "Together these used 12 vCPU-hours.", "Its runs, timed or not, include those on the perfect crystal, but not any shared ones behind its element's energy.", "Besides those, the learned potential PET-OMat, relaxations with an atom of another element moved into the empty site: 23 min on 16 vCPUs (AMD EPYC), for 64 vacancies at once."]}}